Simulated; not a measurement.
{"formula": "Cu2O", "space_group": "Imma", "property": "band gap", "method": {"name": "HSE06, without phonons or spin–orbit coupling, but for the values that name the coupling", "program": "dft", "known_error": "In our tests on 80 compounds of Cu or Ag, HSE06 missed the measured gap by 0.35 eV on average, and was usually too narrow."}, "notes": ["HSE06's band edges were sought on its k-mesh, at points where the ground state's bands lie at or near their edges, and where its own levels pointed to a narrower gap. So a place that symmetry doesn't fix is usually taken from those bands, and is only rough.", "The change that spin–orbit coupling makes to the gap is from HSE06 made self-consistent with it.", "Coordinates of k are in the reciprocal axes of the conventional cell.", "The remaining notes are on the crystal's structure and ground state.", "r²SCAN binds monovalent Cu in oxides too weakly against divalent Cu and the metal, by about 0.1 eV for each Cu atom in our test against measurement. So it makes Cu₂O unstable against CuO and Cu, though the real one is stable.", "r²SCAN puts Cu's and Ag's filled d levels too high, so such a compound's gap is typically 0.8 to 1.5 eV too narrow, and can close."], "caution": "The crystal's structure or ground state is in some doubt; see the notes after the results.", "structure": {"cell": {"a": 6.645, "b": 7.445, "c": 3.163}, "sites": [["Cu", "4a", 0, 0, 0], ["Cu", "4c", 0.25, 0.25, 0.25], ["O", "4e", 0, 0.25, 0.993]], "relaxed_in": "r²SCAN", "starting_structure": "a calculated one from the Open Quantum Materials Database"}, "values": {"band_gap_eV": 0.84, "gap_type": "indirect", "valence_top_at": "near k = (0, 0, 0.44)", "conduction_bottom_at": "Γ", "least_direct_gap_eV": 1.17, "least_direct_gap_at": "Γ", "band_gap_with_spin_orbit_eV": 0.8, "least_direct_gap_with_spin_orbit_eV": 1.09}, "measured": ["Measured on Cu2O (phase not stated): band gap 2.17 eV (liquid-helium temperature where available).", "Measured on Cu2O (Pn-3m): band gap 2.1 eV (298 K).", "Measured on Cu2O (cuprite, Pn-3m): band gap 2.2 eV.", "Measured on Cu2O (phase not stated): band gap 2.0 eV (direct, p-type, approximate value).", "Measured on Cu2O (Pn-3m): band gap 2.2 eV (0 K)."], "ground_state": {"method": "r²SCAN", "program": "dft", "energy_above_hull_meV_per_atom": 148, "band_gap_eV": 0.0, "magnetic_order": "none"}, "notes_on_the_results": {"notes": ["The structure was relaxed as a metal's, since r²SCAN leaves it no gap.", "The remaining notes are on the crystal's structure and ground state.", "The crystal's relaxation began in space group Pnma with 12 atoms in the primitive cell, and ended within 0.03 Å of the higher symmetry of space group Imma.", "Another structure of this formula, a measured one (COD 9007497) in space group Pn-3m, lies 122 meV per atom below the crystal."]}, "run_times": {"this_property": ["HSE06 single point with band energies (6 atoms, 192 k-points, bands at 1 k-point): 16 s on 16 vCPUs (AMD EPYC).", "HSE06 single point (6 atoms, 192 k-points): 21 s on 16 vCPUs (AMD EPYC).", "r²SCAN+SOC single point with band energies (6 atoms, 375 k-points, with a search for the band edges over many further k-points): 6 s on 16 vCPUs (AMD EPYC).", "HSE06+SOC single point with band energies (6 atoms, 192 k-points, bands at 2 k-points): 2.6 min on 16 vCPUs (AMD EPYC).", "Together these used 53 vCPU-minutes."]}}